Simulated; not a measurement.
{"formula": "Pb8O5(PO4)2", "space_group": "C2/m", "property": "band gap under pressure", "method": {"name": "r²SCAN+rVV10, from cells of slightly less and more volume with the shape and atoms relaxed, at 0 K", "program": "dft", "known_error": "In our tests of r²SCAN on nine mostly stiff crystals without moments, the gap's dE/d ln V was on average 1.0 eV from the measured one and its dE/dP 7 meV per GPa, though a soft crystal's error per GPa can be many times that."}, "notes": ["Its molecules, chains or layers are only weakly bound to one another, so the modulus, and any slope per GPa, is rough.", "The slopes leave out spin–orbit coupling, which can change them.", "The remaining notes are on the crystal's structure and ground state.", "The gap in r²SCAN+rVV10 is typically 20 to 30% too narrow, by our tests.", "With spin–orbit coupling a gap in r²SCAN+rVV10 is usually too narrow, so it needn't be nearer the real one than the gap without."], "caution": "Some of these results are doubtful; see the notes after them.", "values": {"gap_slope_with_pressure_meV_per_GPa": -17.3, "gap_slope_with_log_volume_eV": 0.78, "least_direct_gap_slope_with_log_volume_eV": 0.41, "hydrostatic_bulk_modulus_GPa": 45.2}, "structure": {"cell": {"a": 10.632, "b": 10.152, "c": 14.323, "beta": 98.63}, "sites": [["Pb", "4i", 0.0681, 0, 0.2089], ["Pb", "4i", 0.1582, 0, 0.6151], ["Pb", "4i", 0.2441, 0, 0.9889], ["Pb", "4i", 0.4295, 0, 0.8001], ["Pb", "8j", 0.0925, 0.2546, 0.4095], ["Pb", "8j", 0.1899, 0.2414, 0.7969], ["P", "4g", 0, 0.2452, 0], ["P", "4i", 0.3436, 0, 0.4028], ["O", "4i", 0.2004, 0, 0.3614], ["O", "4i", 0.2281, 0, 0.8359], ["O", "4i", 0.3564, 0, 0.5113], ["O", "8j", 0.0289, 0.1425, 0.7094], ["O", "8j", 0.0728, 0.157, 0.9375], ["O", "8j", 0.0961, 0.3314, 0.0646], ["O", "8j", 0.0957, 0.3749, 0.634], ["O", "8j", 0.1919, 0.3564, 0.3069]], "relaxed_in": "r²SCAN+rVV10", "starting_structure": "a measured one from the Crystallography Open Database"}, "ground_state": {"method": "r²SCAN+rVV10", "program": "dft", "energy_above_hull_meV_per_atom": 0, "band_gap_eV": 2.46, "band_gap_with_spin_orbit_eV": 2.33, "magnetic_order": "none"}, "notes_on_the_results": {"notes": ["With 2% less and more volume (steps of 0.02 in ln V), and the shape and atoms relaxed, the pressure changes by +0.96 and −0.85 GPa, which is a bulk modulus of 45.2 GPa. Each 1% of volume changes a by 0.21%, b by 0.40% and c by 0.37%, and the angles too.", "The r²SCAN+rVV10 gap changes by −17 meV when squeezed and by +15 meV when stretched, so dE/d ln V is 0.78 eV and dE/dP is −17.3 meV per GPa.", "The least direct gap changes by −8 meV when squeezed and by +8 meV when stretched, so its dE/d ln V is 0.41 eV and its dE/dP is −9.0 meV per GPa.", "Its elastic constants didn't settle whether the structure is mechanically stable, and these results are for it with its symmetry kept.", "A slope of under 1 eV in the volume is within the method's error, so even its sign is unsure.", "The remaining notes are on the crystal's structure and ground state.", "The ground state's band edges weren't searched for again with spin–orbit coupling, so its gap with that may be too wide."]}, "run_times": {"this_property": ["r²SCAN+rVV10 relaxation in a fixed cell, 7 runs (46 atoms, 50 k-points): from 48 s (1 step) to 2.9 min (8 steps) on 16 vCPUs (Intel Xeon), summing to 12 min.", "r²SCAN+rVV10 single point with band energies, 3 runs (46 atoms, 16 k-points): from 22 s (bands at 28 k-points) to 35 s (bands at 33 k-points) on 16 vCPUs (Intel Xeon), summing to 85 s.", "Together these used 3.5 vCPU-hours."]}}